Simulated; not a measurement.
{"formula": "AlNbO4", "space_group": "C2/m", "property": "relaxed structure and formation energy", "method": {"name": "r²SCAN", "program": "dft", "known_error": "On oxides and halides in our tests, it missed measured formation enthalpies by 0.07 eV per atom and volumes by 1% on average. Its competing phases and elements may have used any of our builds. Put on one zero, their energies agreed within 0.13 meV per atom in nine of ten, but about one magnetic run in fifty ended in another state."}, "notes": ["A learned potential took the relaxation's first steps, and DFT finished it. No distortion of lower symmetry was looked for, except any that an order of spins or orbitals brings, so the crystal may be unstable against one.", "The hull is built from a list of measured and predicted phases of these elements, in the same method. Most of those were relaxed by a learned potential and then loosely by DFT, which in a few left the potential's cell as it was.", "In our tests the cohesive energies of 22 transition metals missed by 0.4 eV per atom on average, and a compound carries its elements' errors in proportion.", "A label such as O1 counts that element's sites, in the structure's order.", "A crystal with this formula and space group has been made, but this one began from another, predicted structure, and needn't have the same arrangement of atoms.", "The formation energy is relative to fcc Al, bcc Nb and O₂ molecules.", "The relaxed crystal is itself among the listed phases, one from the Materials Project.", "In a wide-gap oxide of Ti, V, Nb, Ta, Mo or W, the gap in r²SCAN is typically 0 to 15% below the measured edge of absorption, by our tests."], "values": {"formation_energy_eV_per_atom": -3.04, "energy_above_hull_meV_per_atom": 51, "cohesive_energy_eV_per_atom": 6.6, "band_gap_eV": 3.55, "gap_is_direct": false, "least_direct_gap_eV": 3.78, "density_g_per_cm3": 4.31, "volume_Å3_per_atom": 11.81, "magnetic_order": "none", "dimensions_of_bonding": 3, "is_polar": false, "nearest_neighbours_Å": {"Nb–O": 1.78, "Al–O": 1.84}, "neighbours": {"Al": "6 O at 1.84 to 1.99 Å [AlO₆ octahedron, angles 78 to 102°]", "Nb": "6 O (5 at 1.78 to 2.00 and 1 at 2.67 Å) [NbO₅ square pyramid]", "O1": "2 Al at 1.84 and 1.93 Å and 1 Nb at 1.92 Å", "O2": "1 Nb at 1.78 Å and 1 Al at 1.87 Å (Nb–O–Al 167°)", "O3": "3 Nb (2 at 1.98 and 1 at 2.67 Å) and 1 Al at 1.99 Å", "O4": "2 Al at 1.93 Å and 1 Nb at 2.00 Å"}, "shortest_distances_of_other_pairs_Å": {"Al–Al": 2.86, "Al–Nb": 3.05, "Nb–Nb": 3.71}, "lowest_mixture_of_other_formulas": [{"formula": "Nb2O5", "space_group": "C2/c", "share_of_atoms": 0.583, "formation_energy_eV_per_atom": -2.889, "structure_is_from": "the Materials Project"}, {"formula": "Al2O3", "space_group": "R-3c", "share_of_atoms": 0.417, "formation_energy_eV_per_atom": -3.308, "structure_is_from": "the Materials Project"}], "energy_above_that_mixture_meV_per_atom": 24}, "structure": {"cell": {"a": 11.828, "b": 3.769, "c": 6.611, "beta": 105.91}, "sites": [["Al", "4i", 0.0994, 0, 0.1814], ["Nb", "4i", 0.1905, 0, 0.7521], ["O", "4i", 0.0624, 0, 0.8778], ["O", "4i", 0.1291, 0, 0.4748], ["O", "4i", 0.2659, 0, 0.1721], ["O", "4i", 0.3651, 0, 0.8056]], "relaxed_in": "r²SCAN", "before_relaxation": {"source": "a calculated one from the Materials Project", "space_group": "C2/m", "cell": {"a": 11.998, "b": 3.813, "c": 6.68, "beta": 105.75}, "sites": [["Al", "4i", 0.0987, 0, 0.1827], ["Nb", "4i", 0.1912, 0, 0.7536], ["O", "4i", 0.0622, 0, 0.8784], ["O", "4i", 0.1284, 0, 0.475], ["O", "4i", 0.2642, 0, 0.1706], ["O", "4i", 0.3658, 0, 0.8038]]}}, "notes_on_the_results": {"notes": ["Through its 6 O, Al shares edges with 1 Al and 3 Nb, and corners with 2 Al (Al–O–Al 156°) and 2 Nb. Through its 6 O, Nb shares edges with 3 Al and 2 Nb, and corners with 2 Al and 2 Nb (Nb–O–Nb 144°).", "The crystal lies 51 meV per atom above another structure of this formula, one from the Materials Project in space group C2/m too but with its atoms arranged differently. That structure has a formation energy of −3.091 eV per atom and 11.8 Å³ per atom, and is listed with 12 atoms in its primitive cell. On its own mesh of k-points, that structure's gap is 4.1 eV in r²SCAN.", "No moments survive from a start with parallel spins.", "The band gap is indirect, from a point near k = (1, 0.17, −0.5) to the zone-boundary point k = (0, 0, 0.5). The least direct gap lies at a point near k = (0.27, 0, −0.19). Here k is in the reciprocal axes of the conventional cell."]}, "run_times": {"relaxation_and_ground_state": ["The learned potential PET-MAD, first guess at the structure, which DFT may not use (12 atoms): 12 s on 4 vCPUs (Intel Xeon).", "r²SCAN single point, 2 runs (12 atoms): 8 s (72 k-points, spin-polarised) and 9 s (288 k-points) on 4 vCPUs (AMD EPYC).", "r²SCAN relaxation (12 atoms, 72 k-points, 6 steps): 7 s on 4 vCPUs (AMD EPYC).", "r²SCAN single point with band energies (12 atoms, 72 k-points, bands at 138 k-points): 6 s on 16 vCPUs (AMD EPYC).", "r²SCAN single point with band energies, 2 runs (12 atoms, 72 k-points): 4 s (bands at 15 k-points) and 9 s (bands at 46 k-points) on 4 vCPUs (AMD EPYC).", "Together these used 4.9 vCPU-minutes."]}}